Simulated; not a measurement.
{"formula": "Li2FeSiO4", "space_group": "Pmn2_1", "property": "infrared spectrum", "method": {"name": "r²SCAN+U (U = 2.5 eV on Fe), from the harmonic vibrations at Γ and the Born charges, with those charges from Berry phases, and with the electronic permittivity in HSE06", "program": "dft", "known_error": "In our tests of r²SCAN on 200 measured infrared and Raman lines of 41 crystals, half of the frequencies were within 1.6% and nine in ten within 7%, soft ones worst, but no intensity was compared with a measurement; none of those tests was on a magnet."}, "notes": ["In our tests HSE06's electronic permittivity was 5% below the measured one in MnO, and 7 to 25% below PBEsol+U's in four oxides.", "By symmetry, the optical modes are 10A2, seen in Raman spectra alone; and 13A1 + 9B1 + 13B2, seen in both Raman and infrared spectra.", "Only a few kinds of bond are examined in naming a mode's motion, so it may also stretch others.", "The magnetic order has less symmetry than the atoms, and the modes are averaged over its domains, so any splitting that it causes is left out.", "The lines are at their harmonic, transverse frequencies. Stability away from Γ wasn't calculated. Intensities are areas, averaged over directions and for a mole of the formula as it's written. A relative one has the largest as 100, and is null where symmetry forbids the line. Brackets give the direction of the field that is absorbed. Only the main shares of the kinetic energy are given.", "The remaining notes are on the crystal's structure and ground state.", "In our tests on oxides, the gap in r²SCAN with a U missed measured ones by 0.5 eV on average, and was about as often too wide as too narrow.", "r²SCAN+U can choose the wrong magnetic order, or give one to a crystal that really has none."], "caution": "The crystal's structure or ground state is in some doubt; see the notes after the results.", "structure": {"cell": {"a": 6.282, "b": 5.305, "c": 4.926}, "sites": [["Li", "4b", 0.25, 0.1689, 0], ["Fe", "2a", 0, 0.3211, 0.493], ["Si", "2a", 0, 0.6695, 0.0091], ["O", "2a", 0, 0.3737, 0.9115], ["O", "2a", 0, 0.6795, 0.3406], ["O", "4b", 0.2136, 0.8144, 0.898]], "relaxed_in": "r²SCAN+U (U = 2.5 eV on Fe)", "starting_structure": "a measured one from the Crystallography Open Database"}, "values": {"infrared_active_lines": 35, "strongest_line_cm-1": 873, "its_intensity_km_per_mol": 943, "total_intensity_km_per_mol": 4627, "highest_polar_longitudinal_frequency_cm-1": 1005, "lines": [{"frequency_cm-1": 116, "symmetry": "A2", "relative_intensity": null, "raman_active": true, "kinetic_energy": "Fe 66%, O 25%"}, {"frequency_cm-1": 136, "symmetry": "A1 (∥ c)", "relative_intensity": 0, "raman_active": true, "kinetic_energy": "Fe 80%, O 16%"}, {"frequency_cm-1": 148, "symmetry": "B2 (∥ b)", "relative_intensity": 0, "raman_active": true, "kinetic_energy": "Fe 88%"}, {"frequency_cm-1": 178, "symmetry": "A2", "relative_intensity": null, "raman_active": true, "kinetic_energy": "O 80%, Li 20%", "motion": "turns SiO₄ groups"}, {"frequency_cm-1": 196, "symmetry": "B2 (∥ b)", "relative_intensity": 3, "raman_active": true, "kinetic_energy": "O 44%, Fe 30%, Si 22%", "motion": "shifts SiO₄ groups"}, {"frequency_cm-1": 196, "symmetry": "A1 (∥ c)", "relative_intensity": 3, "raman_active": true, "kinetic_energy": "O 48%, Si 26%, Fe 23%", "motion": "shifts SiO₄ groups"}, {"frequency_cm-1": 204, "symmetry": "B1 (∥ a)", "relative_intensity": 5, "raman_active": true, "kinetic_energy": "O 49%, Fe 38%"}, {"frequency_cm-1": 225, "symmetry": "A1 (∥ c)", "relative_intensity": 10, "raman_active": true, "kinetic_energy": "Fe 43%, O 32%, Si 20%"}, {"frequency_cm-1": 255, "symmetry": "B2 (∥ b)", "relative_intensity": 1, "raman_active": true, "kinetic_energy": "O 41%, Fe 28%, Si 25%", "motion": "shifts SiO₄ groups"}, {"frequency_cm-1": 276, "symmetry": "A2", "relative_intensity": null, "raman_active": true, "kinetic_energy": "O 69%, Si 25%", "motion": "shifts SiO₄ groups"}, {"frequency_cm-1": 309, "symmetry": "B1 (∥ a)", "relative_intensity": 0, "raman_active": true, "kinetic_energy": "O 91%", "motion": "turns SiO₄ groups"}, {"frequency_cm-1": 328, "symmetry": "A2", "relative_intensity": null, "raman_active": true, "kinetic_energy": "O 56%, Li 43%"}, {"frequency_cm-1": 334, "symmetry": "B2 (∥ b)", "relative_intensity": 4, "raman_active": true, "kinetic_energy": "O 85%", "motion": "turns SiO₄ groups"}, {"frequency_cm-1": 349, "symmetry": "A1 (∥ c)", "relative_intensity": 0, "raman_active": true, "kinetic_energy": "O 77%", "motion": "turns SiO₄ groups"}, {"frequency_cm-1": 368, "symmetry": "B1 (∥ a)", "relative_intensity": 0, "raman_active": true, "kinetic_energy": "O 61%, Li 36%"}, {"frequency_cm-1": 398, "symmetry": "A2", "relative_intensity": null, "raman_active": true, "kinetic_energy": "Li 73%, O 23%"}, {"frequency_cm-1": 409, "symmetry": "A1 (∥ c)", "relative_intensity": 32, "raman_active": true, "kinetic_energy": "Li 84%"}, {"frequency_cm-1": 411, "symmetry": "B1 (∥ a)", "relative_intensity": 10, "raman_active": true, "kinetic_energy": "O 55%, Li 34%"}, {"frequency_cm-1": 421, "symmetry": "B1 (∥ a)", "relative_intensity": 2, "raman_active": true, "kinetic_energy": "Li 50%, O 37%"}, {"frequency_cm-1": 421, "symmetry": "B2 (∥ b)", "relative_intensity": 1, "raman_active": true, "kinetic_energy": "Li 62%, O 33%"}, {"frequency_cm-1": 424, "symmetry": "A2", "relative_intensity": null, "raman_active": true, "kinetic_energy": "O 70%, Fe 26%", "motion": "stretches Fe–O"}, {"frequency_cm-1": 436, "symmetry": "B1 (∥ a)", "relative_intensity": 33, "raman_active": true, "kinetic_energy": "Li 58%, O 23%"}, {"frequency_cm-1": 439, "symmetry": "A1 (∥ c)", "relative_intensity": 30, "raman_active": true, "kinetic_energy": "O 75%, Li 21%", "motion": "bends SiO₄ groups"}, {"frequency_cm-1": 445, "symmetry": "A2", "relative_intensity": null, "raman_active": true, "kinetic_energy": "Li 83%"}, {"frequency_cm-1": 455, "symmetry": "B2 (∥ b)", "relative_intensity": 4, "raman_active": true, "kinetic_energy": "Li 50%, O 48%"}, {"frequency_cm-1": 467, "symmetry": "A1 (∥ c)", "relative_intensity": 0, "raman_active": true, "kinetic_energy": "Li 79%, O 20%"}, {"frequency_cm-1": 470, "symmetry": "A2", "relative_intensity": null, "raman_active": true, "kinetic_energy": "Li 60%, O 40%"}, {"frequency_cm-1": 479, "symmetry": "A1 (∥ c)", "relative_intensity": 2, "raman_active": true, "kinetic_energy": "Li 64%, O 34%"}, {"frequency_cm-1": 482, "symmetry": "B2 (∥ b)", "relative_intensity": 64, "raman_active": true, "kinetic_energy": "Li 78%, O 21%"}, {"frequency_cm-1": 483, "symmetry": "B1 (∥ a)", "relative_intensity": 8, "raman_active": true, "kinetic_energy": "Li 66%, O 34%"}, {"frequency_cm-1": 515, "symmetry": "B1 (∥ a)", "relative_intensity": 27, "raman_active": true, "kinetic_energy": "O 54%, Li 28%, Si 17%", "motion": "bends SiO₄ groups"}, {"frequency_cm-1": 518, "symmetry": "A1 (∥ c)", "relative_intensity": 14, "raman_active": true, "kinetic_energy": "O 62%, Si 23%", "motion": "bends SiO₄ groups"}, {"frequency_cm-1": 520, "symmetry": "B2 (∥ b)", "relative_intensity": 0, "raman_active": true, "kinetic_energy": "Li 62%, O 36%"}, {"frequency_cm-1": 533, "symmetry": "B2 (∥ b)", "relative_intensity": 7, "raman_active": true, "kinetic_energy": "O 67%, Si 19%", "motion": "bends SiO₄ groups"}, {"frequency_cm-1": 552, "symmetry": "A2", "relative_intensity": null, "raman_active": true, "kinetic_energy": "O 71%, Li 16%", "motion": "bends SiO₄ groups"}, {"frequency_cm-1": 578, "symmetry": "B2 (∥ b)", "relative_intensity": 6, "raman_active": true, "kinetic_energy": "O 66%, Si 20%", "motion": "bends SiO₄ groups"}, {"frequency_cm-1": 596, "symmetry": "A1 (∥ c)", "relative_intensity": 0, "raman_active": true, "kinetic_energy": "O 71%", "motion": "bends SiO₄ groups"}, {"frequency_cm-1": 825, "symmetry": "A1 (∥ c)", "relative_intensity": 0, "raman_active": true, "kinetic_energy": "O 99%", "motion": "stretches Si–O symmetrically"}, {"frequency_cm-1": 835, "symmetry": "B2 (∥ b)", "relative_intensity": 3, "raman_active": true, "kinetic_energy": "O 95%", "motion": "stretches Si–O symmetrically"}, {"frequency_cm-1": 873, "symmetry": "B1 (∥ a)", "relative_intensity": 100, "raman_active": true, "kinetic_energy": "O 56%, Si 44%", "motion": "stretches Si–O antisymmetrically"}, {"frequency_cm-1": 875, "symmetry": "A1 (∥ c)", "relative_intensity": 7, "raman_active": true, "kinetic_energy": "O 57%, Si 43%", "motion": "stretches Si–O antisymmetrically"}, {"frequency_cm-1": 887, "symmetry": "A1 (∥ c)", "relative_intensity": 66, "raman_active": true, "kinetic_energy": "O 59%, Si 41%", "motion": "stretches Si–O antisymmetrically"}, {"frequency_cm-1": 895, "symmetry": "B2 (∥ b)", "relative_intensity": 17, "raman_active": true, "kinetic_energy": "O 56%, Si 44%", "motion": "stretches Si–O antisymmetrically"}, {"frequency_cm-1": 901, "symmetry": "A2", "relative_intensity": null, "raman_active": true, "kinetic_energy": "O 53%, Si 47%", "motion": "stretches Si–O antisymmetrically"}, {"frequency_cm-1": 926, "symmetry": "B2 (∥ b)", "relative_intensity": 31, "raman_active": true, "kinetic_energy": "O 60%, Si 39%", "motion": "stretches Si–O antisymmetrically"}]}, "ground_state": {"method": "r²SCAN+U", "program": "dft", "energy_above_hull_meV_per_atom": 0, "magnetic_order": "antiferromagnetic"}, "notes_on_the_results": {"notes": ["The Born charges, as means over directions and each element's atoms, are 1.04 for Li, 2.16 for Fe, 2.98 for Si and −1.81 for O. A line's dipole needn't follow from the mean Born charges, since their principal values run from 1.75 to 2.54 for Fe and from −2.49 to −1.38 for O.", "The remaining notes are on the crystal's structure and ground state.", "The lowest calculated mixture of competing phases rests on the fitted energy of Fe, with which that metal's compounds are usually off by 0.1 eV for each of its atoms, and seldom by over 0.3. Alloys and other metal-rich compounds of Fe are left out in r²SCAN+U, and one of them might lower the mixture."]}, "run_times": {"this_property": ["r²SCAN+U finite-difference Γ-point phonons with their ground state (32 atoms, 32 k-points, spin-polarised): 42 s on one H100 GPU.", "r²SCAN+U single point with Berry-phase polarisation, 36 runs (32 atoms, 45 k-points, spin-polarised): 38 s to 5.6 min each on 4 vCPUs, summing to 70 min.", "r²SCAN+U single point with Berry-phase polarisation, 13 runs (32 atoms, 45 k-points, spin-polarised): 18 to 89 s each on 16 vCPUs, summing to 6.7 min.", "HSE06 single point (32 atoms, 8 k-points, spin-polarised): 4.0 min on 16 vCPUs (Intel Xeon).", "HSE06 DFPT permittivity and Born charges with their ground state (32 atoms, 8 k-points, further k-points of its own for the field's response, spin-polarised): 5.5 min on 16 vCPUs (AMD EPYC).", "Together these used 9.0 vCPU-hours and 42 s of an H100."]}}